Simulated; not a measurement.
{"step": "H in the S vacancy + H on a nearby anion → the vacancy + H₂, in a cell of charge +2", "site": "a vacancy of S", "place": "1.5 Å into the monolayer MoS₂ from interface 1, monolayer MoS₂ under amorphous HfO₂", "stack": "amorphous HfO₂ on monolayer MoS₂", "series": ["the reactions of one S vacancy (at S7, a vacancy of S) in a stack of amorphous HfO₂ on monolayer MoS₂, by the reagent", "H in the S vacancy + H on a nearby anion → the vacancy + H₂, in a cell of charge +2, at the vacancy that S7 leaves in a stack of amorphous HfO₂ on monolayer MoS₂, and in stacks of the same bonding, by the sheet's metal"], "model": "The clean cell has 198 atoms and is 12.7 × 11.0 Å in the plane. It repeats 6 Å of monolayer MoS₂ and 13 Å of amorphous HfO₂, with no vacuum. The periodic stack alternates unstrained monolayer MoS₂ with amorphous HfO₂, whose outermost O atoms are 11 Å apart, across van der Waals gaps. One S atom has a weak bond of 2.9 Å to an exposed Hf. The oxide's faces have 2.9 hydroxyl groups per nm². The oxide was melted and quenched alone, between flat walls, on the learned potential NEP89, and then annealed on the learned potential PET-MAD, while a restraint kept the film from polarising along the normal. This one was chosen from 8 that r²SCAN+rVV10 relaxed, by their energies, gaps, built-in fields and odd coordinations. r²SCAN+rVV10 aged it by keeping whichever of 252 local disturbances lowered it without ordering the glass further, and relaxed its atoms and its period. It is one model of many possible local structures.", "method": "Plane-wave PAW DFT in our DFT code, with waves that fade out about a cutoff of 510 eV and end at 561, the one k-point (¼, ¼, ¼) and 0.01 eV of Gaussian smearing. A model of springs sketched routes for this step, with its possible partners and the sides from which they meet. A learned potential followed those, and proposed 2 routes. The meta-GGA r²SCAN took a single point at each one's top, and relaxed the ends of each, with all atoms free in a fixed lattice. It ran a climbing-image nudged elastic band of five inner images on 2 of them, and the one with about the lowest top is given, with a preference for the named bonds and for low ends. The screened hybrid HSE06 then relaxed that route's ends and band again. The values in the double range-separated hybrid HISS are single points on HSE06's structures. In this stack r²SCAN has rVV10 and HSE06 has D3(BJ), and the others have no dispersion. A charge's periodic images are removed by this study's own solution of Komsa and Pasquarello's model for layered dielectrics. A band edge is the bulk's in the same functional, lined up by the potential in its layer. In the model that corrects for periodic images, the sheet has its bulk crystal's permittivities over one layer's spacing, and a further 0.6 Å of vacuum, with smoothed edges, parts it from the insulator on each side. That width was fitted to the far atoms' potentials in 58 charged states of such stacks with glasses, and in five with h-BN. Every functional's start, top and end were solved with a search for lower electronic states. This is one step at one site of one model, and another mechanism can be lower. The energies have no vibrations, tunnelling or temperature.", "known_errors": "Against 10 measured activation energies of H₂'s reaction with dangling bonds and of the H's loss, with zero-point terms, HSE06 was 0.35 eV off on average (16% of their size). That missed our marks, but beat predicting no change between like cases. The others' mean misses were: HISS 0.36 eV (17%), r²SCAN 0.39 eV (18%). At the Si and Ge of a channel, its barriers counted from H₂ in the gas were on average 0.33 eV too low (21%), and its energies to free an H atom 0.48 eV too high (18%). Some of the measured barriers count from H₂ dissolved in the oxide, which could move that first error by 0.1 eV (6%) either way. Those are all in Si, SiGe, SiC or SiO₂, and no other material's, passivant's or step's energy was checked. In 162 cases drawn at random, a wider search from another seed found a top over 0.1 eV lower in r²SCAN for 11, by up to 1.05 eV (65% of its barrier). In 124 cases, VASP's r²SCAN barrier on the same structures differed by 0.01 eV on average (0.9%).", "notes": ["In HSE06 and r²SCAN the end's H₂ is stretched, so it is bound to the site and not free."], "conventions": "The reaction energy is the end's less the start's. Each is this route's own local minimum, with the reactants or the products side by side, and their lowest form can lie well under it. Atoms keep their numbers in the clean stack, but for added ones and the site's own H, which follow those, and z runs across the layers. Each near atom is given in one periodic image, so a bond may cross the cell's edge. An IAO charge is an atom's charge in our DFT code's intrinsic atomic orbitals. This thin cell's gap is wider than the bulk's, so it can hold a carrier on atoms that it would leave in a thick layer.", "bonds_in_HSE06": {"broken": ["Mo6–H199", "S10–H200", "Mo17–H199"], "formed": ["H199–H200"]}, "barrier_eV": {"HSE06": 0.32, "HISS": 0.39, "r²SCAN": 0.31}, "reverse_barrier_eV": {"HSE06": 0.1, "HISS": 0.15, "r²SCAN": 0.1}, "reaction_energy_eV": {"HSE06": 0.22, "HISS": 0.25, "r²SCAN": 0.21}, "agreement_of_the_functionals": {"spread_of_the_barrier": "0.08 eV, or 25% of HSE06's barrier", "all_give_the_reaction_energy_one_sign": true}, "paths": {"HSE06": {"distance_along_it_angstrom": [0.0, 0.45, 0.9, 1.26, 1.69, 1.98, 2.27], "uncorrected_energy_eV": [0.0, 0.0, 0.01, 0.12, 0.32, 0.24, 0.22], "lengths_angstrom": {"Mo6–H199": [2.09, 2.09, 2.09, 2.15, 2.28, 2.44, 2.52], "S10–H200": [1.43, 1.42, 1.43, 1.56, 1.93, 2.13, 2.25], "Mo17–H199": [2.09, 2.09, 2.09, 2.22, 2.39, 2.54, 2.54], "H199–H200": [2.25, 2.24, 2.23, 1.8, 1.27, 0.93, 0.89]}}, "r²SCAN": {"distance_along_it_angstrom": [0.0, 0.45, 0.81, 1.15, 1.67, 2.0, 2.29], "uncorrected_energy_eV": [0.0, 0.0, 0.01, 0.13, 0.32, 0.23, 0.22], "lengths_angstrom": {"Mo6–H199": [2.08, 2.08, 2.08, 2.14, 2.26, 2.43, 2.5], "S10–H200": [1.42, 1.42, 1.43, 1.53, 2.0, 2.21, 2.29], "Mo17–H199": [2.07, 2.08, 2.08, 2.23, 2.31, 2.49, 2.51], "H199–H200": [2.28, 2.27, 2.21, 1.77, 1.31, 0.92, 0.89]}}}, "hydrogen's_vibrations_in_r²SCAN": {"moving_atoms_with_all_others_held": ["H199", "H200"], "harmonic_modes_per_cm": {"start": [479, 590, 730, 860, 1060, 1947], "top": ["764i", 316, 554, 651, 1378, 1716], "end": [432, 543, 603, 873, 1463, 2429]}, "zero_point_energy_to_add_eV": {"barrier": {"H": -0.065, "D": -0.046}, "reverse_barrier": {"H": -0.107, "D": -0.076}, "reaction_energy": {"H": 0.042, "D": 0.03}}}, "rates": {"about": "Estimates as (kT/h) exp(−barrier/kT), with any zero-point term above, and with no entropy or tunnelling. They are for atoms that already lie as at that end, so the supply of a reactant isn't in them. A barrier under 0.15 eV has none, nor has a path with no top between its ends, or an end that is held or that lies over a dip. The isotope ratio is from the harmonic partition functions of the modes above. An error of 0.1 eV is a factor of 18 at 125 °C, and of 6 at 400 °C.", "forward at 125 °C": {"log10_per_second": {"HSE06": 9.7, "HISS": 8.8, "r²SCAN": 9.8}, "spread_in_decades": 1.0, "rate_over_that_with_D_for_every_moving_H": 1.8}, "forward at 400 °C": {"log10_per_second": {"HSE06": 11.2, "HISS": 10.7, "r²SCAN": 11.3}, "spread_in_decades": 0.6, "rate_over_that_with_D_for_every_moving_H": 1.5}}, "electrons_in_HSE06": {"gap of monolayer MoS₂, eV": 2.12, "start": {"iao_charges": {"H199": -0.23, "H200": 0.12, "Mo20": 0.43, "Mo6": 0.46, "Mo17": 0.47, "S10": -0.01}, "localised orbitals over the valence edge of monolayer MoS₂": [{"eV": 0.55, "spin": "both", "filling": 0.0, "largest_shares": {"Mo20": 0.22, "Mo17": 0.2, "H199": 0.08, "Mo6": 0.06}}]}, "top": {"iao_charges": {"H199": -0.12, "H200": 0.12, "Mo20": 0.34, "Mo6": 0.47, "Mo17": 0.47, "S10": -0.07}, "localised orbitals over the valence edge of monolayer MoS₂": [{"eV": 0.21, "spin": "both", "filling": 0.0, "largest_shares": {"Mo17": 0.19, "Mo6": 0.12, "Mo20": 0.08, "H199": 0.07}}]}, "end": {"iao_charges": {"H199": -0.04, "H200": 0.13, "Mo20": 0.34, "Mo6": 0.45, "Mo17": 0.45, "S10": -0.12}, "localised orbitals over the valence edge of monolayer MoS₂": [{"eV": 0.14, "spin": "both", "filling": 0.0, "largest_shares": {"Mo17": 0.2, "Mo6": 0.14, "H199": 0.07, "Mo20": 0.04}}]}}, "ends_in_HSE06": {"start": [{"atom": "H199", "bonds_angstrom": {"Mo20": 1.967, "Mo17": 2.086, "Mo6": 2.087}, "bond_angles_degrees": [97.5, 99.5, 99.6]}, {"atom": "H200", "bonds_angstrom": {"S10": 1.426, "Mo20": 2.008}, "bond_angles_degrees": [96.2]}, {"atom": "Mo20", "bonds_angstrom": {"H199": 1.967, "H200": 2.008, "S11": 2.368, "S8": 2.371, "S22": 2.389, "S21": 2.403}}, {"atom": "Mo6", "bonds_angstrom": {"H199": 2.087, "S3": 2.374, "S2": 2.374, "S27": 2.379, "S28": 2.382, "S8": 2.385}}, {"atom": "Mo17", "bonds_angstrom": {"H199": 2.086, "S18": 2.372, "S40": 2.373, "S19": 2.378, "S8": 2.384, "S39": 2.384}}, {"atom": "S10", "bonds_angstrom": {"H200": 1.426, "Mo9": 2.41, "Mo23": 2.436}, "bond_angles_degrees": [83.4, 113.7, 118.0]}], "end": [{"atom": "H199", "bonds_angstrom": {"H200": 0.89}}, {"atom": "H200", "bonds_angstrom": {"H199": 0.89, "Mo20": 1.842}, "bond_angles_degrees": [79.2]}, {"atom": "Mo20", "bonds_angstrom": {"H200": 1.842, "S8": 2.393, "S11": 2.402, "S21": 2.41, "S22": 2.417, "S10": 2.421}}, {"atom": "Mo6", "bonds_angstrom": {"S27": 2.359, "S3": 2.359, "S2": 2.363, "S8": 2.368, "S28": 2.376}}, {"atom": "Mo17", "bonds_angstrom": {"S39": 2.365, "S40": 2.366, "S19": 2.368, "S8": 2.37, "S18": 2.37}}, {"atom": "S10", "bonds_angstrom": {"Mo23": 2.383, "Mo9": 2.39, "Mo20": 2.421}, "bond_angles_degrees": [81.7, 83.6, 83.8]}]}, "near_atoms_in_HSE06_angstrom": {"start": {"H200": [-0.23, 0.44, 0.21], "H199": [0.3, -1.52, -0.76], "Mo20": [0.3, 0.2, -1.71], "S10": [-1.41, 1.2, -0.05], "S21": [1.92, 1.15, -0.21], "O160": [-1.75, -0.75, 2.31], "Mo6": [-1.27, -2.47, -1.74], "S2": [-2.85, -1.61, -0.19], "O183": [1.07, 1.12, 2.91], "Mo9": [-2.85, 0.21, -1.71], "Mo17": [1.87, -2.47, -1.76], "S8": [0.29, -1.56, -3.3], "S18": [3.43, -1.56, -0.22], "S11": [-1.26, 1.17, -3.21], "Mo23": [-1.26, 3.01, -1.67], "Mo32": [3.44, 0.24, -1.78], "S22": [1.83, 1.16, -3.28], "O139": [-2.63, 2.0, 2.74], "S27": [-1.27, -4.27, -0.19], "S39": [1.88, -4.27, -0.19], "S3": [-2.86, -1.6, -3.29], "S4": [-4.47, 1.16, -0.21], "S19": [3.45, -1.61, -3.31], "S13": [-2.88, 3.94, -0.17], "Mo38": [0.31, -5.19, -1.72], "Mo1": [-4.44, -2.51, -1.73], "S28": [-1.28, -4.29, -3.28], "S40": [1.89, -4.3, -3.27], "Mo29": [5.04, -2.49, -1.74], "Mo26": [-2.85, -5.23, -1.73], "Mo45": [3.46, -5.24, -1.73]}, "top, those over 0.1 Å from the start": {"H200": [0.0, 0.0, 0.0], "H199": [0.14, -1.13, -0.57], "Mo20": [0.22, 0.31, -1.7], "S10": [-1.41, 1.31, -0.14], "S21": [1.86, 1.31, -0.21], "Mo6": [-1.37, -2.36, -1.75], "S2": [-2.93, -1.48, -0.2], "Mo9": [-2.92, 0.35, -1.72], "Mo17": [1.82, -2.36, -1.75], "S8": [0.22, -1.47, -3.28], "S18": [3.37, -1.44, -0.21], "S11": [-1.35, 1.28, -3.23], "Mo23": [-1.35, 3.12, -1.7], "Mo32": [3.38, 0.37, -1.76], "S22": [1.79, 1.29, -3.27], "S27": [-1.34, -4.16, -0.21], "S39": [1.81, -4.16, -0.21], "S3": [-2.93, -1.49, -3.29], "S4": [-4.53, 1.29, -0.2], "S19": [3.38, -1.48, -3.3], "S13": [-2.95, 4.04, -0.19], "Mo38": [0.23, -5.07, -1.74], "Mo1": [-4.51, -2.39, -1.73], "S28": [-1.36, -4.17, -3.3], "S40": [1.83, -4.17, -3.28], "Mo29": [4.98, -2.36, -1.73], "Mo26": [-2.93, -5.12, -1.74], "Mo45": [3.4, -5.12, -1.74]}, "end, those over 0.1 Å from the start": {"H200": [0.15, -0.23, 0.1], "H199": [0.2, -1.0, -0.35], "Mo20": [0.23, 0.38, -1.64], "S10": [-1.4, 1.37, -0.15], "S21": [1.87, 1.38, -0.18], "Mo6": [-1.4, -2.34, -1.76], "S2": [-2.93, -1.44, -0.2], "Mo9": [-2.92, 0.39, -1.71], "Mo17": [1.84, -2.34, -1.75], "S8": [0.22, -1.41, -3.22], "S18": [3.38, -1.41, -0.21], "S11": [-1.33, 1.31, -3.22], "Mo23": [-1.36, 3.17, -1.71], "Mo32": [3.38, 0.41, -1.75], "S22": [1.77, 1.32, -3.24], "S27": [-1.35, -4.13, -0.22], "S39": [1.81, -4.13, -0.21], "S3": [-2.94, -1.45, -3.3], "S4": [-4.53, 1.33, -0.2], "S19": [3.39, -1.44, -3.3], "S13": [-2.96, 4.08, -0.2], "Mo38": [0.23, -5.03, -1.74], "Mo1": [-4.52, -2.35, -1.73], "S28": [-1.37, -4.14, -3.31], "S40": [1.83, -4.14, -3.29], "Mo29": [4.98, -2.33, -1.73], "Mo26": [-2.94, -5.09, -1.75], "Mo45": [3.4, -5.09, -1.75]}}, "other_routes_in_r²SCAN": ["Its top lies 0.04 eV over the given one's."], "run_times": ["r²SCAN relaxation in our DFT code (198 atoms): 98 s on 16 vCPUs (AMD EPYC).", "r²SCAN single point with a search for lower states in our DFT code, 4 runs (198 to 199 atoms): 454 to 927 s each on 16 vCPUs (AMD EPYC, Intel Xeon).", "sketches of the reaction's routes from a model of springs: 4 s on 2 vCPUs (Intel Xeon).", "searches for saddles and their ends with a learned potential, and not DFT (199 atoms): 64 s on one shared H100.", "r²SCAN single point in our DFT code, 2 runs (199 atoms): 66 to 133 s each on 16 vCPUs (AMD EPYC, Intel Xeon).", "r²SCAN relaxation of a reaction's end in our DFT code, 4 runs (199 atoms): 330 to 449 s each on 16 vCPUs (AMD EPYC, Intel Xeon).", "r²SCAN elastic band in our DFT code, 2 runs (199 atoms): 2,089 to 3,247 s each on 16 vCPUs (Intel Xeon).", "HSE06 relaxation in our DFT code (198 atoms): 648 s on 16 vCPUs (AMD EPYC).", "HSE06 single point with a search for lower states in our DFT code (198 atoms): 58 s on one H200.", "HSE06 relaxation of a reaction's end in our DFT code, 2 runs (199 atoms): 811 to 1,207 s each on 16 vCPUs (AMD EPYC, Intel Xeon).", "HSE06 elastic band in our DFT code (199 atoms): 3,842 s on 32 vCPUs (Intel Xeon).", "HSE06 single point with a search for lower states in our DFT code, 3 runs (199 atoms): 60 to 63 s each on one H100.", "HISS single point with a search for lower states in our DFT code, 3 runs (198 to 199 atoms): 85 to 113 s each on one H100.", "HISS single point with a search for lower states in our DFT code (199 atoms): 2,123 s on 32 vCPUs (AMD EPYC).", "r²SCAN displacements of hydrogen in our DFT code, 3 runs (199 atoms): 525 to 1,001 s each on 16 vCPUs (AMD EPYC, Intel Xeon 6975P-C, Intel Xeon Platinum 8488C)."]}